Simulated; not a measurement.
{"formula": "Ba2SrV2O8", "space_group": "R3m", "property": "electronic permittivity and Born charges", "method": {"name": "HSE06 perturbation theory, with the ions held, on the structure from r²SCAN", "program": "dft", "known_error": "In our tests of HSE06 on 19 crystals without moments, the electronic permittivity was typically 2% from the measured one, and at worst 35% too low."}, "notes": ["The indices and the reflectance, at normal incidence, hold well below the gap and above the vibrations, and the polarisability is by Clausius and Mossotti's relation. A single permittivity is a mean over directions, and the single index and the reflectance follow from the mean electronic permittivity. The principal indices are listed lowest first, and the birefringence is their spread.", "Tensors have x along a and y in the plane of a and b, and a Born tensor is that of the atom at its site's listed position, with a row for each direction of the field. An element's sites are numbered in the structure's order.", "The remaining notes are on the crystal's structure and ground state.", "In our tests on thirteen oxides of pentavalent V, the gap in r²SCAN was from 13% narrower than the measured one to 30% wider, and more often wider."], "caution": "Some of these results are doubtful; see the notes after them.", "values": {"electronic_permittivity": 3.53, "refractive_index": 1.88, "principal_refractive_indices": [1.876, 1.876, 1.885], "birefringence": 0.009, "reflectance_below_the_gap": 0.093, "electronic_polarisability_Å3_per_formula_unit": 21.7, "electronic_permittivity_tensor": [[3.52, 0, 0], [0, 3.52, 0], [0, 0, 3.55]], "born_charges_e": [{"site": "Ba1", "mean": 3.03, "tensor": [[2.79, 0, 0], [0, 2.79, 0], [0, 0, 3.51]]}, {"site": "Ba2", "mean": 2.74, "tensor": [[2.88, 0, 0], [0, 2.88, 0], [0, 0, 2.45]]}, {"site": "Sr", "mean": 2.88, "tensor": [[2.7, 0, 0], [0, 2.7, 0], [0, 0, 3.24]]}, {"site": "V1", "mean": 3.47, "tensor": [[3.44, 0, 0], [0, 3.44, 0], [0, 0, 3.54]]}, {"site": "V2", "mean": 3.6, "tensor": [[3.55, 0, 0], [0, 3.55, 0], [0, 0, 3.68]]}, {"site": "O1", "mean": -1.82, "tensor": [[-1.06, 0, 0], [0, -1.06, 0], [0, 0, -3.33]]}, {"site": "O2", "mean": -1.87, "tensor": [[-1.01, 0, 0], [0, -1.01, 0], [0, 0, -3.59]]}, {"site": "O3", "mean": -2.02, "tensor": [[-2.73, 0.9, 0.58], [0.9, -1.69, -0.33], [0.62, -0.36, -1.65]]}, {"site": "O4", "mean": -1.99, "tensor": [[-2.65, 0.73, 0.52], [0.73, -1.8, -0.3], [0.54, -0.31, -1.52]]}]}, "structure": {"cell": {"a": 5.728, "c": 20.931}, "sites": [["Ba", "3a", 0, 0, 0], ["Ba", "3a", 0, 0, 0.2041], ["Sr", "3a", 0, 0, 0.4094], ["V", "3a", 0, 0, 0.6121], ["V", "3a", 0, 0, 0.7957], ["O", "3a", 0, 0, 0.5304], ["O", "3a", 0, 0, 0.8766], ["O", "9b", 0.1628, 0.8372, 0.7687], ["O", "9b", 0.1714, 0.8286, 0.3075]], "relaxed_in": "r²SCAN", "starting_structure": "a calculated one from the Materials Project"}, "ground_state": {"method": "r²SCAN", "program": "dft", "energy_above_hull_meV_per_atom": 9, "magnetic_order": "none"}, "notes_on_the_results": {"notes": ["The structure's stability wasn't tested in HSE06. In r²SCAN a vibration at Γ is imaginary, at 110i cm⁻¹."]}, "run_times": {"this_property": ["HSE06 single point (13 atoms, 16 k-points): 9 s on 16 vCPUs (AMD EPYC).", "HSE06 DFPT permittivity and Born charges with their ground state (13 atoms, 16 k-points, further k-points of its own for the field's response): 32 s on 16 vCPUs (AMD EPYC).", "Together these used 11 vCPU-minutes."]}}